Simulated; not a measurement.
{"formula": "LaFeNiSi2", "space_group": "I-4m2", "property": "magnetic moments under pressure", "method": {"name": "r²SCAN, from cells of slightly less and more volume with the shape and atoms relaxed, at 0 K", "program": "dft", "known_error": "In our tests of r²SCAN on three strongly magnetic metals, the net moment's fall with pressure was within 12% of the measured one in two of them, but three times too small in YFe₂, and in 29 crystals whose d ln m/d ln V was 1 or more, another meta-GGA found no magnetic order in half, and typically differed by a factor of two in the rest."}, "notes": ["The remaining notes are on the crystal's structure and ground state.", "r²SCAN puts the magnetic metals Cr, Fe and Co too low in energy beside many of their compounds, so one that has been made can seem unstable, most of all where that element is among its competing phases.", "r²SCAN can give a metal moments that are too large, or that the real one lacks, and can choose the wrong order."], "values": {"log_moment_slope_with_log_volume": 1.08, "hydrostatic_bulk_modulus_GPa": 110}, "structure": {"cell": {"a": 4.114, "c": 9.845}, "sites": [["La", "2a", 0, 0, 0], ["Fe", "2c", 0, 0.5, 0.25], ["Ni", "2d", 0, 0.5, 0.75], ["Si", "4e", 0, 0, 0.3641]], "relaxed_in": "r²SCAN", "starting_structure": "a calculated one from the Alexandria database"}, "ground_state": {"method": "r²SCAN", "program": "dft", "energy_above_hull_meV_per_atom": 34, "magnetic_order": "antiferromagnetic"}, "notes_on_the_results": {"notes": ["With 2% less and more volume (steps of 0.02 in ln V), and the shape and atoms relaxed, in the same magnetic order, the pressure changes by +2.30 and −2.08 GPa, which is a bulk modulus of 110 GPa. Each 1% of volume changes a by 0.27% and c by 0.46%.", "The integral of the spin density's size, which is 0.57 μB per atom, changes by −2.29% when squeezed and by +2.02% when stretched, so d ln m/d ln V is 1.08."]}, "run_times": {"this_property": ["r²SCAN relaxation in a fixed cell, 8 runs (10 atoms, 576 k-points, spin-polarised): from 16 s (1 step) to 49 s (3 steps) on 16 vCPUs, summing to 3.8 min."]}}